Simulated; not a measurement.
{"formula": "Na3PSe4", "space_group": "I-43m", "property": "surface energy and band edges", "of": {"face": "(3 1 0)", "terminations": ["Se, with Se at 0.81 Å and NaP at 1.62 Å beneath it as cut", "Se, with 2 Na at 0.47 Å, Se at 0.81 Å and NaP at 1.62 Å beneath it as cut"]}, "method": {"name": "r²SCAN on a slab", "program": "dft"}, "notes": ["The cut isn't flat, but goes round some atoms.", "The cut breaks 26.1 Na–Se (2.98 to 3.59 Å) bonds per nm², for the two new faces together.", "The slab's two sides differ, so its energy and stress are their means, and any pair of numbers is in the order of the terminations.", "The slab is bare and stoichiometric. A learned potential (PET-OMat) chose its cut.", "The remaining notes are on the crystal's structure and ground state.", "The gap in r²SCAN is typically 20 to 30% too narrow, by our tests."], "caution": "Some of these results are doubtful; see the notes after them.", "structure": {"cell": {"a": 7.306}, "sites": [["Na", "6b", 0, 0.5, 0.5], ["P", "2a", 0, 0, 0], ["Se", "8c", 0.1758, 0.1758, 0.1758]], "relaxed_in": "r²SCAN", "starting_structure": "a calculated one from the Materials Project", "slab": {"atoms": 64, "thickness_A": 18.5, "surface_cell": {"a": 7.31, "b": 12.12, "gamma": 107.5}}}, "values": {"mean_surface_energy_J_per_m2": null, "ionisation_energy_eV": null, "electron_affinity_eV": null}, "ground_state": {"method": "r²SCAN", "program": "dft", "energy_above_hull_meV_per_atom": 0, "magnetic_order": "none"}, "notes_on_the_results": {"notes": ["As cut, the slab seems to have an electric field inside, from a polar cut or from charge that passes between its sides, and it wasn't relaxed. Another termination of this face needn't have one. Such a field tilts a slab's levels, and makes its energy depend on its thickness. So its figures are unreliable, and none is given as a value."], "on_the_method": {"known_error": "None applies, since it gives no value."}}, "run_times": {"this_property": ["The learned potential PET-OMat, first guess at the structure, which DFT may not use (8 atoms): 18 s on 4 vCPUs (AMD EPYC).", "The learned potential PET-OMat, screening and relaxations of candidate slabs, 3 runs (at most 128 atoms): from 62 s (1 face) to 5.5 min (8 faces) on 16 vCPUs (AMD EPYC), summing to 9.1 min.", "r²SCAN relaxation in a fixed cell, 9 runs (cell with vacuum): from 13 s (24 atoms, 9 k-points, 4 steps) to 4.8 min (128 atoms, 4 k-points, 12 steps) on 16 vCPUs (AMD EPYC), summing to 15 min.", "r²SCAN single point, 9 runs: from 10 s (8 atoms, 63 k-points) to 2.3 min (8 atoms, 1,160 k-points) on 4 vCPUs (AMD EPYC), summing to 6.1 min.", "r²SCAN single point, 10 runs (cell with vacuum): from 22 s (48 atoms, 6 k-points) to 3.6 min (64 atoms, 40 k-points) on 16 vCPUs (AMD EPYC), summing to 19 min.", "r²SCAN single point with band energies, 3 runs (cell with vacuum): from 23 s (40 atoms, 9 k-points, bands at 10 k-points) to 5.4 min (128 atoms, 8 k-points, bands at 10 k-points) on 16 vCPUs (AMD EPYC), summing to 7.7 min.", "r²SCAN single point with band energies, 2 runs (8 atoms, bands at 1 k-point): 5 s (4×4×4 k-mesh) and 6 s (32 k-points) on 4 vCPUs (AMD EPYC).", "HSE06 single point (8 atoms, 4×4×4 k-mesh): 15 s on 16 vCPUs (AMD EPYC).", "HSE06 single point, 2 runs (4 k-points, cell with vacuum): 29 s (24 atoms) and 94 s (48 atoms) on 16 vCPUs.", "Together these used 15 vCPU-hours.", "These runs were for 5 cuts of its faces together."]}}